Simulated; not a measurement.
{"material": "amorphous SiO₂/largely crystalline HfO₂ with an oxide layer of 50% In and 50% Li, at 3.6×10¹⁴ cations/cm²", "family": "thinner and thicker dipole layers between amorphous silica and largely crystalline hafnia", "design": {"dopant": "Li", "codopant": "In", "share": 50, "cations": 4}, "added_cations_1e14_per_cm2": {"In": 1.81, "Li": 1.81}, "method": "Learned potentials made this structure. NEP89 quenched the two films, and PET-MAD relaxed them, and then, with every mass set to 25 u, melted the middle of the stack at 5000 K, held it at 3200 K for 4.5 ps, cooled it to 1400 K in 9 ps and then to 100 K, and relaxed it. r²SCAN at 500 eV (PAW, Γ point, dipole correction) then relaxed it for up to 12 steps, towards 0.12 eV/Å. Atoms tagged 0 stayed where the potentials put them, and those tagged 2 moved as one body. The undoped stacks' and crystalline oxides' values were calculated beforehand in the DFT code, with the same PAW files. A threshold shift is the vacuum step of a blank, which is the same stack with a layer of HfO₂, less this stack's. The blank's layer has as many cations as this one. What HSE06 adds to the blank is taken from a blank with eight. No cell was tested for whether bonds still join the silica to the hafnia.", "check_against_measurements": "At this dose the method failed its check. With La, Al and Y, mean shifts from the blank were 0.165 V off, where predicting no shift gives 0.166, though the three came out in the measured order. From the stack with no layer, which wasn't the check's zero, they were 0.05 V off. The measured values were interpolated or scaled from other doses, and the other elements and quantities are unchecked at this one. No measured shift was compared for In. No measured shift was compared for Li.", "limits": "There is no silicon channel, gate metal or fixed charge, and the layer was put at the interface by hand. The potentials have no explicit long-range electrostatics. PET-MAD's energies favour large dipoles more than r²SCAN's do, so it probably exaggerates differences between layers. The slab's free faces can set its gap. The melt's height is fixed by an assumed volume for each oxide, which the added thickness mostly repeats.", "note": "This is one small glass. Its step scatters from glass to glass by 0.6 to 1.2 V, depending on the layer, so only the mean of many is a prediction. A state's shares are as the DFT code divides it among the atoms, and another division would give other shares.", "zero_of_the_shifts": "The blank only adds HfO₂ to HfO₂, which should shift nothing, yet its vacuum step lies 0.21 ± 0.05 V from that of the stack with no layer, for an unknown cause. So the zero of these shifts is unsure by about that much, and those from the blank were mostly more negative than the measured ones.", "threshold_shift_of_all_cells_V": {"mean": -0.477, "standard_error": 0.083, "cells": 128, "mean_from_the_stack_with_no_layer": -0.264}, "r2SCAN": {"vacuum_step_hafnia_less_silica_eV": -1.737, "slab_gap_eV": 3.516, "highest_filled_state_shares": {"Si": 0.02, "O": 0.93, "Hf": 0.01, "In": 0.03, "Li": 0.0}, "lowest_empty_state_shares": {"Si": 0.0, "O": 0.49, "Hf": 0.32, "In": 0.19, "Li": 0.0}, "threshold_shift_V": 1.049, "largest_force_left_eV_per_angstrom": 0.065, "dopants": {"In": {"effective_coordination_number": 5.02, "oxygen_bond_angstrom": 2.131, "share_of_its_oxygens_on_Si": 0.36, "share_of_its_oxygens_on_Hf": 0.73}, "Li": {"effective_coordination_number": 3.41, "oxygen_bond_angstrom": 2.039, "share_of_its_oxygens_on_Si": 0.57, "share_of_its_oxygens_on_Hf": 0.86}}, "Si_O_Si_bridges": 45, "oxygens_on_one_Si": 7, "O_O_bonds": 0}, "structure_from_the_learned_potentials": {"cell_angstrom": [10.5, 10.5, 27.0], "elements": "Si O O O O O O O O O Si O Si O O Si Si Si O O O O Si O O O O O Si O O Si O O O Si Si O O O O O O O O Si O Si O O Si Si Si O Si Si Si Si O O Si O O Si O O O Si O O Si O O O Hf Hf Hf O O Hf Hf O O O O Hf O O O Hf O O Hf O O O Hf O O Hf Hf Hf O Hf O O O O Hf O Hf O O O Hf Hf O O O O Hf O Hf O Hf O O O O Hf O O O O O O O Hf O O O O Hf Hf In Li O O Li O O In", "tags": "10111111100010110000100100100100111111000100100010111111100011001100011121121111111122221112121212122121122122222111212221212212122211211121122211111111", "positions_angstrom": [[6.63, 3.947, 11.295], [1.604, 3.578, 8.417], [9.125, 1.552, 9.384], [0.153, 3.136, 10.675], [7.486, 5.366, 11.703], [8.06, 9.69, 9.632], [7.054, 10.468, 12.015], [5.929, 4.624, 9.954], [5.479, 9.337, 10.356], [5.848, 6.997, 8.78], [1.526, 3.075, 6.884], [8.261, 9.441, 5.153], [9.344, 2.221, 10.827], [1.726, 1.472, 6.819], [9.868, 6.543, 11.562], [0.817, 6.638, 10.847], [8.939, 3.014, 5.799], [4.393, 4.19, 6.826], [9.164, 0.213, 7.276], [5.529, 4.785, 5.767], [3.695, 0.849, 9.934], [5.599, 0.946, 5.981], [9.341, 0.075, 5.658], [3.915, 1.254, 12.489], [7.541, 5.536, 7.337], [2.897, 3.779, 6.22], [4.242, 3.407, 14.947], [0.413, 10.182, 5.396], [8.28, 0.438, 8.596], [1.92, 7.059, 11.962], [4.138, 5.215, 8.059], [7.196, 8.347, 5.785], [1.41, 5.276, 10.272], [7.548, 7.992, 11.548], [0.808, 10.044, 10.39], [0.412, 10.294, 11.951], [1.47, 9.031, 9.252], [5.964, 3.803, 12.903], [1.435, 9.415, 7.636], [3.192, 10.084, 5.748], [8.231, 4.339, 5.096], [9.822, 1.062, 11.92], [5.116, 2.912, 7.522], [6.744, 0.899, 8.311], [8.394, 6.657, 9.494], [7.1, 5.345, 5.777], [7.702, 2.66, 6.823], [7.386, 6.855, 8.281], [3.016, 8.851, 9.692], [7.171, 6.848, 5.097], [1.508, 3.713, 10.016], [4.945, 5.772, 9.398], [3.966, 1.986, 11.038], [7.984, 2.969, 11.237], [4.228, 9.898, 9.521], [8.305, 6.595, 11.116], [7.016, 9.355, 10.838], [1.708, 10.411, 6.38], [7.702, 8.119, 7.314], [9.097, 1.572, 5.007], [4.834, 4.492, 13.889], [4.054, 7.598, 13.259], [4.488, 10.1, 7.977], [6.295, 1.896, 7.12], [0.728, 7.635, 9.554], [5.54, 2.478, 10.97], [5.653, 8.899, 5.803], [4.717, 10.113, 6.368], [10.487, 3.394, 6.31], [2.828, 3.111, 10.745], [3.464, 6.542, 12.182], [4.115, 6.349, 10.676], [4.716, 6.001, 21.993], [3.405, 6.503, 16.981], [5.203, 2.298, 16.496], [6.154, 9.504, 20.466], [8.365, 10.239, 13.588], [1.417, 9.714, 18.301], [10.007, 9.272, 12.882], [7.344, 4.211, 17.884], [7.588, 7.527, 17.833], [6.11, 7.747, 16.465], [6.883, 3.496, 16.03], [3.577, 2.913, 17.576], [2.274, 6.003, 21.941], [0.904, 2.503, 20.461], [9.966, 9.503, 21.992], [5.04, 0.754, 20.175], [6.334, 5.914, 18.38], [0.937, 10.102, 14.905], [1.212, 8.369, 15.681], [10.288, 7.753, 20.178], [8.508, 2.286, 15.544], [5.041, 7.752, 20.179], [6.621, 9.499, 18.303], [10.29, 4.254, 20.177], [5.77, 9.842, 16.18], [2.274, 2.503, 21.934], [9.032, 8.978, 17.712], [8.82, 4.251, 21.57], [6.157, 2.503, 20.471], [2.836, 4.738, 17.863], [9.966, 6.002, 21.992], [8.314, 0.249, 18.129], [6.136, 2.666, 18.393], [5.04, 4.252, 20.178], [2.316, 0.75, 19.979], [9.869, 3.661, 15.51], [0.905, 6.004, 20.466], [2.274, 9.506, 21.939], [3.568, 4.25, 21.567], [7.525, 2.505, 21.948], [7.568, 4.248, 19.986], [7.154, 9.36, 14.741], [10.412, 4.129, 17.342], [4.45, 7.203, 15.343], [7.568, 0.758, 19.986], [1.06, 5.859, 18.335], [7.567, 7.752, 19.985], [4.715, 9.502, 21.99], [3.568, 0.751, 21.564], [8.895, 2.65, 17.736], [6.154, 6.001, 20.468], [1.686, 4.329, 16.388], [3.569, 7.751, 21.568], [7.524, 9.506, 21.939], [7.801, 1.704, 13.796], [2.318, 4.254, 19.98], [4.393, 0.524, 17.357], [8.819, 7.752, 21.568], [9.968, 2.501, 21.99], [10.288, 0.752, 20.174], [5.344, 0.987, 14.975], [1.87, 1.002, 15.928], [4.715, 2.5, 21.993], [4.104, 9.14, 15.354], [1.052, 2.574, 18.35], [2.474, 0.999, 17.835], [7.525, 6.004, 21.941], [7.26, 0.884, 16.636], [8.838, 5.628, 17.555], [2.317, 7.752, 19.984], [0.905, 9.503, 20.465], [8.82, 0.752, 21.569], [1.686, 7.796, 17.579], [3.625, 9.741, 13.318], [5.515, 5.677, 14.713], [9.626, 0.459, 15.182], [2.346, 2.925, 15.252], [3.614, 5.077, 12.948], [1.646, 10.446, 13.012], [5.862, 1.586, 13.039]]}, "structure_after_r2SCAN": {"cell_angstrom": [10.5, 10.5, 27.0], "elements": "Si O O O O O O O O O Si O Si O O Si Si Si O O O O Si O O O O O Si O O Si O O O Si Si O O O O O O O O Si O Si O O Si Si Si O Si Si Si Si O O Si O O Si O O O Si O O Si O O O Hf Hf Hf O O Hf Hf O O O O Hf O O O Hf O O Hf O O O Hf O O Hf Hf Hf O Hf O O O O Hf O Hf O O O Hf Hf O O O O Hf O Hf O Hf O O O O Hf O O O O O O O Hf O O O O Hf Hf In Li O O Li O O In", "tags": "10111111100010110000100100100100111111000100100010111111100011001100011121121111111122221112121212122121122122222111212221212212122211211121122211111111", "positions_angstrom": [[6.675, 4.055, 11.228], [1.604, 3.578, 8.417], [9.129, 1.597, 9.327], [0.225, 3.165, 10.646], [7.5, 5.465, 11.671], [8.09, 9.717, 9.649], [7.145, 10.59, 12.008], [5.933, 4.69, 9.916], [5.502, 9.44, 10.391], [5.848, 6.997, 8.78], [1.526, 3.075, 6.884], [8.261, 9.441, 5.153], [9.374, 2.316, 10.734], [1.726, 1.472, 6.819], [9.884, 6.634, 11.562], [0.826, 6.707, 10.838], [8.939, 3.014, 5.799], [4.393, 4.19, 6.826], [9.164, 0.213, 7.276], [5.529, 4.785, 5.767], [3.728, 0.94, 9.901], [5.599, 0.946, 5.981], [9.341, 0.075, 5.658], [4.005, 1.369, 12.449], [7.541, 5.536, 7.337], [2.897, 3.779, 6.22], [4.413, 3.871, 14.968], [0.413, 10.182, 5.396], [8.28, 0.438, 8.596], [1.924, 7.182, 11.932], [4.138, 5.215, 8.059], [7.196, 8.347, 5.785], [1.414, 5.339, 10.27], [7.552, 8.065, 11.555], [0.799, 10.133, 10.314], [0.459, 10.427, 11.866], [1.489, 9.078, 9.242], [5.961, 3.959, 12.8], [1.435, 9.415, 7.636], [3.192, 10.084, 5.748], [8.231, 4.339, 5.096], [9.83, 1.165, 11.844], [5.116, 2.912, 7.522], [6.744, 0.899, 8.311], [8.414, 6.712, 9.483], [7.1, 5.345, 5.777], [7.702, 2.66, 6.823], [7.386, 6.855, 8.281], [3.024, 8.941, 9.738], [7.171, 6.848, 5.097], [1.563, 3.781, 10.004], [4.923, 5.809, 9.374], [4.036, 2.079, 10.992], [8.044, 3.115, 11.118], [4.25, 9.969, 9.53], [8.327, 6.693, 11.107], [7.045, 9.439, 10.868], [1.708, 10.411, 6.38], [7.702, 8.119, 7.314], [9.097, 1.572, 5.007], [4.987, 4.829, 13.794], [4.114, 7.892, 13.079], [4.488, 10.1, 7.977], [6.295, 1.896, 7.12], [0.748, 7.689, 9.542], [5.619, 2.545, 10.908], [5.653, 8.899, 5.803], [4.717, 10.113, 6.368], [10.487, 3.394, 6.31], [2.914, 3.23, 10.72], [3.49, 6.755, 12.109], [4.084, 6.44, 10.609], [4.966, 6.526, 21.806], [3.64, 6.938, 16.788], [5.424, 2.744, 16.399], [6.405, 10.03, 20.279], [8.558, 10.582, 13.535], [1.64, 10.217, 18.128], [10.094, 9.444, 12.855], [7.581, 4.726, 17.692], [7.831, 8.029, 17.627], [6.279, 8.17, 16.333], [7.076, 3.986, 15.858], [3.819, 3.364, 17.523], [2.524, 6.528, 21.755], [1.154, 3.029, 20.274], [10.217, 10.028, 21.806], [5.29, 1.279, 19.988], [6.594, 6.421, 18.209], [1.133, 10.577, 14.801], [1.429, 8.856, 15.561], [10.539, 8.279, 19.991], [8.659, 2.769, 15.325], [5.291, 8.277, 19.992], [6.849, 9.988, 18.126], [10.54, 4.779, 19.99], [5.909, 10.27, 16.074], [2.524, 3.029, 21.747], [9.253, 9.496, 17.51], [9.07, 4.777, 21.383], [6.408, 3.028, 20.284], [3.025, 5.18, 17.66], [10.217, 6.528, 21.806], [8.526, 0.764, 17.92], [6.396, 3.181, 18.231], [5.29, 4.777, 19.992], [2.566, 1.276, 19.792], [10.046, 4.121, 15.255], [1.155, 6.529, 20.28], [2.524, 10.032, 21.752], [3.818, 4.776, 21.38], [7.775, 3.031, 21.762], [7.818, 4.774, 19.799], [7.351, 9.78, 14.732], [10.616, 4.63, 17.062], [4.688, 7.594, 15.148], [7.818, 1.284, 19.799], [1.283, 6.35, 18.141], [7.817, 8.278, 19.798], [4.965, 10.027, 21.803], [3.818, 1.276, 21.377], [9.128, 3.158, 17.509], [6.404, 6.527, 20.282], [1.906, 4.785, 16.162], [3.819, 8.277, 21.381], [7.775, 10.032, 21.752], [7.943, 2.045, 13.638], [2.568, 4.78, 19.793], [4.562, 0.959, 17.242], [9.069, 8.278, 21.382], [10.218, 3.027, 21.803], [10.539, 1.278, 19.988], [5.485, 1.419, 14.9], [2.081, 1.506, 15.751], [4.966, 3.026, 21.806], [4.321, 9.528, 15.124], [1.283, 3.131, 18.158], [2.676, 1.516, 17.663], [7.775, 6.529, 21.754], [7.412, 1.4, 16.484], [9.061, 6.14, 17.309], [2.567, 8.278, 19.797], [1.155, 10.028, 20.278], [9.07, 1.278, 21.382], [1.947, 8.281, 17.43], [3.707, 9.949, 13.119], [5.744, 6.079, 14.44], [9.81, 0.915, 15.082], [2.515, 3.406, 14.978], [3.678, 5.344, 12.946], [1.714, 10.719, 12.856], [5.976, 1.732, 12.941]]}, "run_times": ["melt and quench of 2 cells with the learned potential PET-MAD, 64 runs (152 atoms): 3,425 to 6,943 s each on 4 vCPUs (AMD EPYC, Intel Xeon).", "r²SCAN relaxation, 128 runs (152 atoms): 103 to 882 s each on 16 vCPUs (AMD EPYC, Intel Xeon).", "HSE06 single point, 4 runs (152 atoms): 341 to 690 s each on 16 vCPUs (AMD EPYC, Intel Xeon)."]}